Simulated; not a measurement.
{"formula": "K2PbCl8", "space_group": "C2/m", "property": "orbital make-up of the electronic states", "method": {"name": "r²SCAN+rVV10, with Löwdin's projections of the states", "program": "our DFT code", "known_error": "In our tests on 61 crystals, our DFT code and VASP agreed within 0.05 eV on a centre and 1 point on a share nine times in ten, but another choice of orbitals often changes a share by 10 to 60% of itself, and typically moves a centre by 0.1 eV, or by 0.3 for an early metal's d and 0.7 for a metal's p."}, "notes": ["Our DFT code projects the states on free atoms' orbitals, made orthogonal by Löwdin's method, and our own script averages over energy, so counts and shares are approximate.", "A shell's centre is the mean energy of the middle 80% of its filled states, over all its element's atoms, and its marks are the means around their 10% and 90% points. Its count includes its share of the bonds, so a formally empty shell has one too.", "Energies are from the valence-band top, and states are counted down to −17 eV. A shell may have gaps between its marks, so its centre is a mean and needn't be a level. Weight in a distant band can pull a mark far out, and the centre too.", "The shares of the highest filled and the lowest empty state are means over any states that are degenerate with them. Those within 0.3 eV can differ, since a flatter band nearby can outweigh that state.", "The rest of the states lies in shells that aren't named, such as most elements' outer s, or in no orbital, as between the atoms. Most metals' empty p shells aren't projected on, so their neighbours' counts and shares take in part of that weight.", "These states are calculated without spin–orbit coupling, which would split Pb 6p.", "The remaining notes are on the crystal's structure and ground state.", "The gap of a halide in r²SCAN+rVV10 is typically 25 to 35% too narrow, by our tests."], "structure": {"cell": {"a": 11.906, "b": 8.631, "c": 7.688, "beta": 116.49}, "sites": [["K", "4i", 0.2503, 0, 0.6289], ["Pb", "2a", 0, 0, 0], ["Cl", "4i", 0.2111, 0, 0.9959], ["Cl", "4i", 0.4165, 0, 0.3762], ["Cl", "8j", 0.0783, 0.2044, 0.2679]], "relaxed_in": "r²SCAN+rVV10", "starting_structure": "a calculated one from the Alexandria database"}, "values": {"filled_shells": {"K 3p": {"electrons_per_atom": 6.0, "centre_eV": -11.5, "lower_mark_eV": -11.5, "upper_mark_eV": -11.4}, "Pb 6s": {"electrons_per_atom": 1.3, "centre_eV": -7.85, "lower_mark_eV": -14.4, "upper_mark_eV": -6.9}, "Pb 6p": {"electrons_per_atom": 1.6, "centre_eV": null, "lower_mark_eV": null, "upper_mark_eV": -2.6}, "Cl 3p": {"electrons_per_atom": 5.4, "centre_eV": -1.41, "lower_mark_eV": -3.8, "upper_mark_eV": -0.3}}, "shares_within_0.3_eV_of_the_valence_band_top_percent": {"Cl 3p": 99, "the rest": 1}, "shares_within_0.3_eV_of_the_conduction_band_bottom_percent": {"Cl 3p": 62, "Pb 6s": 33, "the rest": 5}, "shares_of_the_highest_filled_state_percent": {"Cl 3p": 100}, "shares_of_the_lowest_empty_state_percent": {"Cl 3p": 60, "Pb 6s": 32, "the rest": 8}}, "ground_state": {"method": "r²SCAN+rVV10", "program": "our DFT code", "energy_above_hull_meV_per_atom": 64, "magnetic_order": "none"}, "notes_on_the_results": {"notes": ["Part of Pb 6p lies far down, among the s bands, which pull its lower mark down to −13.8 eV, and can pull its centre too, which comes out at −6.37 eV, so neither is given as a value.", "The highest energy at which K 3p holds most of the states is −11.41 eV, and the next band begins 4.40 eV above that."]}, "run_times": {"this_property": ["Our DFT code, r²SCAN+rVV10 single point with density of states (11 atoms, 4×4×4 k-mesh, 648-point k-mesh for the density of states): 27 s on 16 vCPUs (Intel Xeon)."]}}